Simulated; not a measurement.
{"material": "amorphous SiO₂/largely crystalline HfO₂ with an oxide layer of 50% Ga and 50% Sn", "family": "dipole layers between amorphous silica and largely crystalline hafnia", "design": {"dopant": "Sn", "codopant": "Ga", "share": 50}, "added_cations_1e14_per_cm2": {"Ga": 3.63, "Sn": 3.63}, "method": "Learned potentials made this structure. NEP89 quenched the two films, and PET-MAD relaxed them, and then, with every mass set to 25 u, melted the middle of the stack at 5000 K, held it at 3200 K for 4.5 ps, cooled it to 1400 K in 9 ps and then to 100 K, and relaxed it. r²SCAN at 500 eV (PAW, Γ point, dipole correction) then relaxed it for up to 12 steps, towards 0.12 eV/Å. Atoms tagged 0 stayed where the potentials put them, and those tagged 2 moved as one body. The undoped stacks' and crystalline oxides' values were calculated beforehand in the DFT code, with the same PAW files. A threshold shift is the vacuum step of a blank, which is the same stack with a layer of HfO₂, less this stack's.", "check_against_measurements": "This method missed its check: for six elements, differences between mean shifts were 0.32 V off, where 0.25 was allowed and predicting no change gives 0.44. That supports a large change's direction, and not its size. The other quantities are unchecked. No measured shift was compared for Ga. No measured shift was compared for Sn.", "limits": "There is no silicon channel, gate metal or fixed charge, and the layer was put at the interface by hand. The potentials have no explicit long-range electrostatics. PET-MAD's energies favour large dipoles more than r²SCAN's do, so it probably exaggerates differences between layers. The slab's free faces can set its gap. The melt's height is fixed by an assumed volume for each oxide, which the added thickness mostly repeats.", "note": "This is one small glass. Its step scatters from glass to glass by 0.6 to 1.2 V, depending on the layer, so only the mean of many is a prediction. A state's shares are as the DFT code divides it among the atoms, and another division would give other shares.", "zero_of_the_shifts": "The blank only adds HfO₂ to HfO₂, which should shift nothing, yet its vacuum step lies 0.26 ± 0.05 V from that of the stack with no layer, for an unknown cause. So the zero of these shifts is unsure by about that much, and those from the blank were mostly more negative than the measured ones.", "threshold_shift_of_all_cells_V": {"mean": 0.035, "standard_error": 0.071, "cells": 122, "mean_from_the_stack_with_no_layer": 0.296}, "r2SCAN": {"vacuum_step_hafnia_less_silica_eV": -1.652, "slab_gap_eV": 3.528, "highest_filled_state_shares": {"O": 0.96, "Si": 0.03, "Hf": 0.0, "Sn": 0.01, "Ga": 0.0}, "lowest_empty_state_shares": {"O": 0.58, "Si": 0.02, "Hf": 0.09, "Sn": 0.28, "Ga": 0.03}, "threshold_shift_V": 0.108, "largest_force_left_eV_per_angstrom": 0.055, "dopants": {"Ga": {"effective_coordination_number": 4.31, "oxygen_bond_angstrom": 1.877, "share_of_its_oxygens_on_Si": 0.5, "share_of_its_oxygens_on_Hf": 0.62}, "Sn": {"effective_coordination_number": 5.18, "oxygen_bond_angstrom": 2.041, "share_of_its_oxygens_on_Si": 0.2, "share_of_its_oxygens_on_Hf": 0.85}}, "Si_O_Si_bridges": 41, "oxygens_on_one_Si": 14, "O_O_bonds": 0}, "structure_from_the_learned_potentials": {"cell_angstrom": [10.5, 10.5, 29.0], "elements": "O Si Si Si O O O Si O O O O O O O Si O O Si Si O O Si O O Si O O Si O Si O Si O Si O O O Si O O O O O Si Si O O O Si O O O O Si O O Si O O O O O Si O Si O Si Si Si O O O O O Hf O Hf O O Hf Hf Hf Hf Hf O O O Hf O O O O Hf O Hf O O O O O O O O O O O O O Hf O Hf Hf O Hf Hf O O O O Hf Hf O O O Hf O O Hf O Hf Hf Hf O O O Hf O O O O Hf O O O Sn O Ga Sn O O O Ga O Ga O Ga O O O Sn O Sn O O O", "tags": "1110101001101010110001001000111010000111111011110110101010000101001110101111211111112121212222212212122212221221222111112111222111222211221221211111111111111111111111", "positions_angstrom": [[10.446, 4.014, 12.069], [6.937, 9.495, 10.624], [1.577, 7.27, 11.511], [6.634, 8.382, 7.58], [6.882, 3.3, 10.946], [3.826, 2.789, 8.895], [8.305, 8.986, 11.463], [9.465, 2.589, 8.348], [0.504, 2.255, 7.884], [4.214, 6.486, 13.118], [0.067, 7.086, 11.005], [0.215, 10.23, 7.841], [5.691, 8.818, 11.402], [9.564, 5.928, 6.16], [2.184, 8.647, 10.939], [0.152, 10.073, 6.206], [1.803, 3.053, 10.532], [8.481, 5.646, 10.218], [8.408, 1.641, 5.911], [4.251, 2.934, 7.355], [5.741, 6.997, 7.582], [3.363, 2.029, 13.877], [5.97, 5.375, 7.503], [7.142, 5.053, 6.439], [6.21, 5.792, 11.42], [5.689, 0.572, 6.173], [8.088, 7.968, 7.037], [10.138, 7.206, 8.471], [1.596, 10.1, 11.377], [3.025, 9.199, 14.83], [7.036, 4.858, 10.437], [8.391, 1.663, 7.546], [3.396, 2.997, 10.398], [6.766, 9.087, 9.022], [2.854, 0.858, 6.219], [1.548, 0.157, 5.547], [4.211, 0.313, 5.503], [1.305, 0.514, 10.07], [9.934, 6.213, 9.772], [5.622, 1.434, 12.744], [8.169, 2.001, 12.694], [6.66, 7.547, 13.874], [0.243, 9.776, 12.236], [4.683, 4.481, 7.056], [0.322, 6.87, 14.206], [3.431, 5.26, 12.29], [2.664, 4.53, 13.533], [9.653, 2.601, 9.961], [3.076, 2.492, 6.294], [6.911, 1.863, 11.746], [0.408, 4.937, 9.614], [6.43, 4.784, 8.939], [9.62, 7.729, 13.57], [9.149, 4.119, 7.951], [6.681, 7.09, 15.386], [2.651, 0.53, 7.829], [4.099, 4.126, 11.342], [9.586, 7.378, 6.937], [9.504, 0.503, 5.512], [8.792, 3.213, 5.512], [6.974, 1.133, 5.322], [3.88, 1.606, 11.009], [6.045, 9.573, 6.667], [4.009, 1.312, 12.573], [5.433, 1.809, 7.21], [8.686, 4.574, 6.457], [10.324, 3.026, 17.698], [9.305, 9.133, 12.759], [0.297, 3.636, 10.578], [1.196, 0.878, 8.463], [6.973, 0.625, 10.672], [10.424, 8.464, 6.04], [8.272, 2.871, 20.012], [3.071, 3.039, 17.774], [7.465, 4.531, 17.936], [7.064, 3.509, 16.228], [10.04, 1.38, 21.863], [3.011, 4.027, 19.52], [4.689, 7.83, 20.051], [2.663, 0.281, 18.582], [4.489, 1.135, 17.873], [10.013, 3.882, 19.526], [3.242, 7.282, 14.898], [8.407, 6.479, 17.863], [6.54, 5.158, 23.251], [1.324, 2.824, 19.994], [4.792, 9.11, 23.616], [4.997, 10.253, 19.32], [4.792, 7.742, 22.145], [7.853, 9.89, 18.41], [3.036, 3.908, 21.665], [6.54, 6.626, 21.857], [10.044, 3.908, 21.668], [10.04, 5.157, 23.254], [3.038, 1.379, 21.86], [1.165, 1.433, 17.687], [4.788, 3.861, 23.616], [1.293, 9.107, 23.617], [10.5, 0.388, 18.864], [10.039, 6.627, 21.861], [1.301, 3.321, 15.454], [1.292, 3.86, 23.628], [1.29, 1.05, 23.678], [8.29, 1.054, 23.677], [3.092, 1.339, 16.228], [8.287, 6.305, 23.675], [6.547, 3.906, 21.668], [4.791, 1.052, 23.67], [2.907, 5.573, 16.255], [4.791, 2.492, 22.144], [6.548, 9.156, 21.662], [3.307, 3.56, 15.69], [1.29, 7.742, 22.142], [1.289, 6.304, 23.675], [8.291, 7.744, 22.143], [2.091, 0.5, 14.706], [8.854, 3.39, 15.139], [6.47, 7.248, 18.31], [3.099, 7.692, 17.882], [4.747, 5.078, 18.906], [10.04, 10.404, 23.248], [9.993, 9.141, 19.48], [1.324, 8.311, 19.985], [4.694, 2.665, 19.995], [3.042, 6.628, 21.861], [6.543, 10.407, 23.247], [10.042, 9.156, 21.661], [7.814, 1.353, 15.818], [6.5, 8.871, 19.557], [10.137, 7.846, 17.962], [1.29, 2.495, 22.152], [8.292, 2.496, 22.149], [3.04, 10.403, 23.247], [8.296, 3.862, 23.626], [5.281, 3.695, 15.473], [5.397, 10.393, 16.644], [3.039, 5.156, 23.252], [6.544, 1.378, 21.857], [8.317, 8.054, 20.077], [4.792, 6.304, 23.678], [8.294, 9.11, 23.618], [6.429, 3.653, 19.44], [3.04, 9.155, 21.66], [7.668, 8.178, 16.166], [8.772, 10.071, 13.967], [1.29, 6.64, 17.516], [2.715, 0.129, 12.52], [0.918, 3.705, 13.557], [3.16, 9.09, 19.528], [0.562, 1.75, 13.622], [2.531, 6.026, 11.17], [1.606, 7.232, 13.182], [10.264, 4.097, 16.068], [10.078, 5.643, 16.942], [5.836, 7.275, 12.315], [1.164, 7.396, 15.543], [4.728, 6.648, 17.904], [0.569, 0.516, 16.025], [9.136, 5.611, 19.466], [0.069, 5.305, 14.348], [9.175, 1.502, 14.275], [1.53, 5.307, 19.011], [7.317, 10.101, 16.515], [6.139, 2.409, 17.825], [5.091, 7.089, 15.958], [7.398, 5.72, 15.87]]}, "structure_after_r2SCAN": {"cell_angstrom": [10.5, 10.5, 29.0], "elements": "O Si Si Si O O O Si O O O O O O O Si O O Si Si O O Si O O Si O O Si O Si O Si O Si O O O Si O O O O O Si Si O O O Si O O O O Si O O Si O O O O O Si O Si O Si Si Si O O O O O Hf O Hf O O Hf Hf Hf Hf Hf O O O Hf O O O O Hf O Hf O O O O O O O O O O O O O Hf O Hf Hf O Hf Hf O O O O Hf Hf O O O Hf O O Hf O Hf Hf Hf O O O Hf O O O O Hf O O O Sn O Ga Sn O O O Ga O Ga O Ga O O O Sn O Sn O O O", "tags": "1110101001101010110001001000111010000111111011110110101010000101001110101111211111112121212222212212122212221221222111112111222111222211221221211111111111111111111111", "positions_angstrom": [[10.377, 4.168, 11.989], [6.878, 9.59, 10.588], [1.525, 7.333, 11.462], [6.634, 8.382, 7.58], [6.862, 3.383, 11.019], [3.826, 2.789, 8.895], [8.242, 9.124, 11.449], [9.465, 2.589, 8.348], [0.504, 2.255, 7.884], [4.138, 6.58, 13.058], [0.021, 7.118, 10.978], [0.215, 10.23, 7.841], [5.609, 8.945, 11.356], [9.564, 5.928, 6.16], [2.133, 8.715, 10.919], [0.152, 10.073, 6.206], [1.794, 3.101, 10.568], [8.473, 5.657, 10.2], [8.408, 1.641, 5.911], [4.251, 2.934, 7.355], [5.741, 6.997, 7.582], [3.328, 2.111, 13.825], [5.97, 5.375, 7.503], [7.142, 5.053, 6.439], [6.199, 5.907, 11.373], [5.689, 0.572, 6.173], [8.088, 7.968, 7.037], [10.138, 7.206, 8.471], [1.554, 10.163, 11.373], [2.867, 9.337, 14.772], [7.017, 4.911, 10.44], [8.391, 1.663, 7.546], [3.384, 3.053, 10.387], [6.766, 9.087, 9.022], [2.854, 0.858, 6.219], [1.548, 0.157, 5.547], [4.211, 0.313, 5.503], [1.278, 0.573, 10.071], [9.921, 6.217, 9.753], [5.624, 1.464, 12.758], [8.199, 1.959, 12.648], [6.494, 7.766, 13.812], [0.21, 9.86, 12.26], [4.683, 4.481, 7.056], [0.213, 7.001, 14.13], [3.386, 5.34, 12.233], [2.59, 4.606, 13.459], [9.648, 2.618, 9.96], [3.076, 2.492, 6.294], [6.907, 1.909, 11.743], [0.413, 4.961, 9.562], [6.43, 4.784, 8.939], [9.502, 7.817, 13.484], [9.149, 4.119, 7.951], [6.517, 7.265, 15.307], [2.651, 0.53, 7.829], [4.081, 4.216, 11.298], [9.586, 7.378, 6.937], [9.504, 0.503, 5.512], [8.792, 3.213, 5.512], [6.974, 1.133, 5.322], [3.905, 1.683, 11.006], [6.045, 9.573, 6.667], [4.013, 1.37, 12.56], [5.433, 1.809, 7.21], [8.686, 4.574, 6.457], [10.142, 3.233, 17.555], [9.227, 9.26, 12.744], [0.282, 3.677, 10.544], [1.196, 0.878, 8.463], [6.904, 0.72, 10.611], [10.424, 8.464, 6.04], [8.073, 3.06, 19.874], [2.918, 3.233, 17.628], [7.33, 4.69, 17.806], [6.923, 3.671, 16.093], [9.837, 1.616, 21.71], [2.815, 4.214, 19.378], [4.473, 8.049, 19.879], [2.46, 0.518, 18.463], [4.309, 1.329, 17.732], [9.792, 4.076, 19.375], [3.113, 7.426, 14.817], [8.234, 6.673, 17.763], [6.337, 5.395, 23.099], [1.121, 3.038, 19.843], [4.588, 9.347, 23.463], [4.793, 10.462, 19.173], [4.589, 7.979, 21.993], [7.661, 10.106, 18.274], [2.833, 4.144, 21.513], [6.337, 6.862, 21.704], [9.84, 4.144, 21.516], [9.837, 5.393, 23.102], [2.835, 1.615, 21.708], [0.978, 1.663, 17.492], [4.584, 4.097, 23.464], [1.09, 9.343, 23.465], [10.306, 0.59, 18.632], [9.836, 6.863, 21.709], [1.152, 3.446, 15.373], [1.089, 4.096, 23.476], [1.086, 1.286, 23.526], [8.087, 1.29, 23.524], [2.863, 1.469, 16.14], [8.083, 6.541, 23.522], [6.344, 4.142, 21.516], [4.588, 1.288, 23.518], [2.721, 5.75, 16.115], [4.588, 2.728, 21.992], [6.344, 9.392, 21.51], [3.163, 3.751, 15.562], [1.086, 7.978, 21.99], [1.086, 6.54, 23.523], [8.088, 7.98, 21.991], [1.962, 0.639, 14.57], [8.727, 3.534, 15.012], [6.295, 7.426, 18.227], [2.9, 7.905, 17.746], [4.562, 5.275, 18.789], [9.837, 10.64, 23.096], [9.784, 9.378, 19.325], [1.124, 8.548, 19.834], [4.494, 2.872, 19.853], [2.839, 6.864, 21.708], [6.339, 10.643, 23.095], [9.839, 9.392, 21.509], [7.681, 1.529, 15.725], [6.313, 9.09, 19.411], [9.951, 8.045, 17.844], [1.086, 2.731, 21.999], [8.089, 2.732, 21.997], [2.836, 10.64, 23.095], [8.092, 4.098, 23.474], [5.134, 3.874, 15.362], [5.231, 10.598, 16.491], [2.836, 5.392, 23.1], [6.341, 1.614, 21.705], [8.123, 8.275, 19.928], [4.589, 6.54, 23.526], [8.091, 9.346, 23.466], [6.236, 3.851, 19.284], [2.836, 9.392, 21.508], [7.494, 8.35, 16.101], [8.732, 10.161, 13.994], [1.103, 6.85, 17.402], [2.69, 0.21, 12.48], [0.83, 3.809, 13.461], [2.949, 9.324, 19.379], [0.518, 1.89, 13.453], [2.488, 6.103, 11.114], [1.528, 7.316, 13.131], [10.111, 4.312, 15.916], [9.9, 5.827, 16.846], [5.743, 7.383, 12.239], [1.001, 7.589, 15.46], [4.541, 6.879, 17.857], [0.3, 0.778, 15.795], [8.93, 5.815, 19.376], [-0.007, 5.433, 14.271], [9.186, 1.594, 14.296], [1.368, 5.524, 18.876], [7.146, 10.281, 16.366], [5.958, 2.602, 17.69], [4.936, 7.263, 15.894], [7.239, 5.891, 15.749]]}, "run_times": ["melt and quench of 2 cells with the learned potential PET-MAD, 64 runs (166 atoms): 2,485 to 5,979 s each on 4 vCPUs (AMD EPYC, Intel Xeon).", "r²SCAN relaxation, 128 runs (166 atoms): 150 to 1,558 s each on 16 vCPUs (AMD EPYC, Intel Xeon).", "HSE06 single point, 4 runs (166 atoms): 434 to 637 s each on 16 vCPUs (AMD EPYC)."]}